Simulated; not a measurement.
{"series": "Permittivity and gap: perovskite AZrO₃ with 1 Y for Zr and 1 Nb for Zr in 8 formula units, in the lowest arrangement found, stress-free", "what_changes": "A", "about": "These values are gathered from the members' own records, and the series may have further members that aren't given here. A pair of members is compared in the methods that have both. The methods disagree on it if two put it in opposite orders, each by more than any stated margin, and it's otherwise too close to tell if one is within that margin. Signs are counted likewise. A percentage is null where the mean size is within the margin. Agreement between methods doesn't show that they're right.", "quantities": [{"quantity": "1000 over the mean static permittivity", "methods_and_checks": ["DFT in VASP at 0 K, in small ordered cells, from structures that the learned potential PET-MAD proposed. Each functional has its own relaxations. A ferroelectric cell's permittivity is that of one frozen domain. So a dopant or strain that makes it more polar can lower it here, and yet raise it at room temperature, by bringing the Curie point nearer. No such permittivity has a check against measurements. Of the checks against measurements that bear on such cells, r²SCAN+rVV10 passed 2 and missed 1, as the members' records say. It missed the check of changes with doping and alloying. A doped cell is one arrangement in one shape of cell, either of which can decide the sign of a change."], "members": [{"member": "Ba", "note": "As the cell repeats, its added Nb and Y atoms form endless rows of sites under 4 Å apart.", "r²SCAN+rVV10": 10.6, "PBEsol": 8.7, "LDA": 14.1}, {"member": "Sr", "note": "As the cell repeats, its added Nb and Y atoms form endless rows of sites under 4 Å apart.", "r²SCAN+rVV10": 19.6, "PBEsol": 17.2, "LDA": 23.4}], "agreement": {"margin": 0.4, "all methods": {"on_each_member's_sign": {"agree": 2, "disagree": 0}, "on_each_pair's_order": {"agree": 1, "disagree": 0}}, "PBEsol against r²SCAN+rVV10": {"on_each_member's_sign": {"agree": 2, "disagree": 0}, "on_each_pair's_order": {"agree": 1, "disagree": 0}, "mean_difference": -2.15, "mean_absolute_difference_as_percent_of_the_mean_size": 14.2, "mean_absolute_difference_in_changes_between_members_as_percent_of_their_mean_size": 5.6}, "LDA against r²SCAN+rVV10": {"on_each_member's_sign": {"agree": 2, "disagree": 0}, "on_each_pair's_order": {"agree": 1, "disagree": 0}, "mean_difference": 3.65, "mean_absolute_difference_as_percent_of_the_mean_size": 24.2, "mean_absolute_difference_in_changes_between_members_as_percent_of_their_mean_size": 3.3}}}, {"quantity": "the permittivity between fields of ±1 MV/cm along the most polarisable axis", "methods_and_checks": ["DFT in VASP at 0 K, in small ordered cells, from structures that the learned potential PET-MAD proposed. Each functional has its own relaxations. For such cells it has no check against measurements. A doped cell is one arrangement in one shape of cell, either of which can decide the sign of a change."], "members": [{"member": "Ba", "note": "As the cell repeats, its added Nb and Y atoms form endless rows of sites under 4 Å apart.", "r²SCAN+rVV10": 79.6, "PBEsol": 92.0, "LDA": 73.4}, {"member": "Sr", "note": "As the cell repeats, its added Nb and Y atoms form endless rows of sites under 4 Å apart.", "r²SCAN+rVV10": 56.6, "PBEsol": 63.0, "LDA": 48.8}], "agreement": {"margin": 2.2, "all methods": {"on_each_member's_sign": {"agree": 2, "disagree": 0}, "on_each_pair's_order": {"agree": 1, "disagree": 0}}, "PBEsol against r²SCAN+rVV10": {"on_each_member's_sign": {"agree": 2, "disagree": 0}, "on_each_pair's_order": {"agree": 1, "disagree": 0}, "mean_difference": 9.4, "mean_absolute_difference_as_percent_of_the_mean_size": 13.8, "mean_absolute_difference_in_changes_between_members_as_percent_of_their_mean_size": 26.1}, "LDA against r²SCAN+rVV10": {"on_each_member's_sign": {"agree": 2, "disagree": 0}, "on_each_pair's_order": {"agree": 1, "disagree": 0}, "mean_difference": -7.0, "mean_absolute_difference_as_percent_of_the_mean_size": 10.3, "mean_absolute_difference_in_changes_between_members_as_percent_of_their_mean_size": 7.0}}}, {"quantity": "the gap, in eV", "methods_and_checks": ["DFT in VASP at 0 K, in small ordered cells, from structures that the learned potential PET-MAD proposed. Each functional has its own relaxations, but for the hybrids and any G₀W₀, which are on the r²SCAN+rVV10 structures. Of the checks against measurements that bear on such cells, HSE06 passed 1 and missed none, as the members' records say. A doped cell is one arrangement in one shape of cell, either of which can decide the sign of a change."], "members": [{"member": "Ba", "note": "As the cell repeats, its added Nb and Y atoms form endless rows of sites under 4 Å apart.", "r²SCAN+rVV10": 3.06, "PBEsol": 2.6, "LDA": 2.57, "HSE06": 4.1, "dielectric-dependent hybrid": 4.42}, {"member": "Sr", "note": "As the cell repeats, its added Nb and Y atoms form endless rows of sites under 4 Å apart.", "r²SCAN+rVV10": 3.29, "PBEsol": 2.83, "LDA": 2.81, "HSE06": 4.39, "dielectric-dependent hybrid": 4.8}], "agreement": {"margin": 0.02, "all methods": {"on_each_member's_sign": {"agree": 2, "disagree": 0}, "on_each_pair's_order": {"agree": 1, "disagree": 0}}, "PBEsol against r²SCAN+rVV10": {"on_each_member's_sign": {"agree": 2, "disagree": 0}, "on_each_pair's_order": {"agree": 1, "disagree": 0}, "mean_difference": -0.46, "mean_absolute_difference_as_percent_of_the_mean_size": 14.5, "mean_absolute_difference_in_changes_between_members_as_percent_of_their_mean_size": 0.0}, "LDA against r²SCAN+rVV10": {"on_each_member's_sign": {"agree": 2, "disagree": 0}, "on_each_pair's_order": {"agree": 1, "disagree": 0}, "mean_difference": -0.485, "mean_absolute_difference_as_percent_of_the_mean_size": 15.3, "mean_absolute_difference_in_changes_between_members_as_percent_of_their_mean_size": 4.3}, "HSE06 against r²SCAN+rVV10": {"on_each_member's_sign": {"agree": 2, "disagree": 0}, "on_each_pair's_order": {"agree": 1, "disagree": 0}, "mean_difference": 1.07, "mean_absolute_difference_as_percent_of_the_mean_size": 33.7, "mean_absolute_difference_in_changes_between_members_as_percent_of_their_mean_size": 26.1}, "dielectric-dependent hybrid against r²SCAN+rVV10": {"on_each_member's_sign": {"agree": 2, "disagree": 0}, "on_each_pair's_order": {"agree": 1, "disagree": 0}, "mean_difference": 1.43, "mean_absolute_difference_as_percent_of_the_mean_size": 45.2, "mean_absolute_difference_in_changes_between_members_as_percent_of_their_mean_size": 65.2}}}]}